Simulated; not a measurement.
{"formula": "Sc2Au4ZnIn", "space_group": "R-3m", "property": "optical response and colour of a metal", "method": {"name": "r²SCAN", "program": "dft", "known_error": "In our tests on 21 metals, its reflectance near 633 nm missed the measured one by 4 percentage points in the median, but by 19 to 28 in copper, TiN and AuAl₂, and in an earlier test by 38 in VN."}, "notes": ["The spectrum is that of independent particles, without local fields or spin–orbit coupling. The free electrons' damping isn't calculated, but taken as 0.1 eV. The transitions between bands are smeared by 0.1 eV, and their lifetimes, which would smooth peaks and dips, are left out.", "A reflectance is a flat surface's at normal incidence, and the colour is that of its mirror reflection in daylight. They and ε are means over polarisations. The film is free-standing and has that mean ε, and the sunlight is AM1.5G. The sphere is far smaller than the wavelength, and a value for a range is a mean over photon energy. The dip is the lowest clear local minimum from 390 to 750 nm, and its place is only rough.", "r²SCAN puts the filled d bands of Au too high, so any transitions from them begin too low, in a true metal by some tenths of an eV.", "The lowest plasmon is taken as the first energy at which ε₁ rises through zero with an ε₂ under 2, or under 5 if that zero is sharp. The strongest peak of energy loss can lie far higher. Over 8 eV ε₁ often grazes zero, so the plasmon can be many eV wide, and another zero could have counted. Its energy hasn't been tested against measurement."], "values": {"unscreened_plasma_energy_of_free_electrons_eV": 5.35, "polarisation_of_plasmon_and_onset": "none, as they are those of the mean ε", "lowest_plasmon_eV": 11.47, "interband_onset_eV": null, "reflectance_percent": {"450 nm": 43, "550 nm": 53, "633 nm": 63, "650 nm": 65}, "permittivity_at_633_nm": {"ε1": -7.8, "ε2": 10}, "dip_in_reflectance": {"wavelength_nm": 440, "reflectance_percent": 43}, "interband_ε2": {"0.5 eV": 80, "0.75 eV": 43, "1 eV": 34, "1.25 eV": 24, "1.5 eV": 15, "2 eV": 9.8, "3 eV": 11, "5 eV": 9.1}, "plasmonic_quality_−ε1/ε2_at_633_nm": 0.77, "colour_CIELAB": {"L*": 78, "a*": 4, "b*": 10, "C*": 11}, "sunlight_absorbed_by_an_opaque_piece_percent": 32, "daylight_through_a_10_nm_film_percent": 39, "width_of_hyperbolic_range_eV": 0.0, "absorption_of_a_small_sphere_in_water_um2_per_um3": {"400 to 700 nm": 24, "700 to 1350 nm": 4.0}, "mean_interband_ε2_from_800_to_2500_nm": 34}, "structure": {"cell": {"a": 4.694, "c": 23}, "sites": [["Sc", "6c", 0, 0, 0.2497], ["Au", "6c", 0, 0, 0.119], ["Au", "6c", 0, 0, 0.3711], ["Zn", "3a", 0, 0, 0], ["In", "3b", 0, 0, 0.5]], "relaxed_in": "r²SCAN", "starting_structure": "a calculated one from the Alexandria database"}, "ground_state": {"method": "r²SCAN", "program": "dft", "energy_above_hull_meV_per_atom": 27, "magnetic_order": "none"}, "notes_on_the_results": {"notes": ["The free electrons' plasma energy is 5.35 eV (5.4 across c and 5.3 along c). The mean ε₁ first rises through zero at 3.76 eV, but with an ε₂ of 6.9 that is too damped to count as a plasmon. The lowest zero that is sharp, or has little loss, is the plasmon at 11.47 eV.", "Up to 8 eV, the mean ε₂ of the transitions between bands has a local peak of 9.6 at 4.5 eV. It is already over 1 at 0.3 eV, the lowest energy that is looked at, so no onset is given. A clear window, in which it stays under 1 just above the plasmon, is looked for only where the plasmon lies under 5 eV.", "At 633 nm, depending on the polarisation, it reflects 64% across c and 61% along c, a contrast of 3 points.", "Between 0.5 and 5 eV, a small sphere of it in water absorbs with its most prominent peak at 3.68 eV, where its cross-section for each volume is 48 μm² per μm³ and ε is −0.92 + 7.2i for the polarisation that absorbs most. The sphere's plasmon needs ε₁ near −3.5 and a small ε₂.", "From 4.64 eV to 4.76 eV, ε₁ is negative for one polarisation and positive for another. But to count as hyperbolic it has to be larger in size than ε₂ in both, and no such range is 0.05 eV wide. Within that stretch it comes nearest at 4.72 eV, where ε is 0.07 + 9.1i across c and −0.16 + 9.6i along c."]}, "run_times": {"this_property": ["r²SCAN single point with independent-particle optics (8 atoms, 500 k-points, 117 bands, k·p interpolation between the k-points): 75 s on 4 vCPUs (AMD EPYC)."]}}